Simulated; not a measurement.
{"formula": "InAsS4", "space_group": "I-4", "property": "relaxed structure and formation energy", "method": {"name": "r²SCAN+rVV10", "program": "dft", "known_error": "On compounds with a large volume per atom in our tests, it missed measured formation enthalpies by 0.06 eV per atom and volumes by 1.7% on average. Its competing phases and elements may have used any of our builds. Put on one zero, their energies agreed within 0.13 meV per atom in nine of ten, but about one magnetic run in fifty ended in another state."}, "notes": ["A learned potential took the relaxation's first steps, and DFT finished it. No distortion of lower symmetry was looked for, except any that an order of spins or orbitals brings, so the crystal may be unstable against one.", "The hull is built from a list of measured and predicted phases of these elements, in the same method. Most of those were relaxed by a learned potential and then loosely by DFT, which in a few left the potential's cell as it was.", "The formation energy is relative to fcc In, grey As and orthorhombic S₈.", "Our list of phases has no other structure of this formula, so none was compared.", "The gap in r²SCAN+rVV10 is typically 20 to 30% too narrow, by our tests."], "structure": {"cell": {"a": 5.703, "c": 9.33}, "sites": [["In", "2a", 0, 0, 0], ["As", "2c", 0, 0.5, 0.25], ["S", "8g", 0.2063, 0.2518, 0.3744]], "relaxed_in": "r²SCAN+rVV10", "before_relaxation": {"source": "a calculated one from the Alexandria database", "space_group": "I-4", "cell": {"a": 5.928, "c": 9.432}, "sites": [["In", "2a", 0, 0, 0], ["As", "2c", 0, 0.5, 0.25], ["S", "8g", 0.2095, 0.2651, 0.3736]]}}, "values": {"formation_energy_eV_per_atom": -0.31, "energy_above_hull_meV_per_atom": 84, "cohesive_energy_eV_per_atom": 3.31, "band_gap_eV": 2.13, "gap_is_direct": false, "least_direct_gap_eV": 2.57, "density_g_per_cm3": 3.48, "volume_Å3_per_atom": 25.29, "magnetic_order": "none", "dimensions_of_bonding": 3, "is_polar": false, "nearest_neighbours_Å": {"As–S": 2.18, "In–S": 2.49}, "neighbours": {"In": "4 S at 2.49 Å [InS₄ tetrahedron, angles 103 to 124°]", "As": "4 S at 2.18 Å [AsS₄ tetrahedron, angles 107 to 116°]", "S": "1 As at 2.18 Å and 1 In at 2.49 Å (As–S–In 104°)"}, "lowest_mixture_of_other_formulas": [{"formula": "As2S3", "space_group": "P2_1/c", "share_of_atoms": 0.417, "formation_energy_eV_per_atom": -0.172, "structure_is_from": "the Materials Project"}, {"formula": "In2S3", "space_group": "I4_1/amd", "share_of_atoms": 0.417, "formation_energy_eV_per_atom": -0.772, "structure_is_from": "the Materials Project"}, {"formula": "S", "share_of_atoms": 0.167}], "energy_above_that_mixture_meV_per_atom": 84}, "notes_on_the_results": {"notes": ["Through its 4 S, In shares corners with 4 As. Through its 4 S, As shares corners with 4 In.", "The relaxed crystal is itself among the listed phases, one built by analogy with a form of InPS₄.", "No moments survive from a start with parallel spins.", "The band gap is indirect, from the zone-boundary point k = (0.5, 0.5, 0) to the zone-boundary point k = (0, 0, 1). The least direct gap lies at the zone-boundary point k = (0.5, 0.5, 0). Here k is in the reciprocal axes of the conventional cell."]}, "run_times": {"relaxation_and_ground_state": ["The learned potential PET-MAD, first guess at the structure, which DFT may not use (6 atoms): 12 s on 4 vCPUs (Intel Xeon).", "r²SCAN+rVV10 single point, 2 runs (6 atoms): 9 s (245 k-points) and 14 s (4×4×4 k-mesh, spin-polarised) on 4 vCPUs (Intel Xeon).", "r²SCAN+rVV10 relaxation (6 atoms, 4×4×4 k-mesh, 7 steps): 12 s on 4 vCPUs (Intel Xeon 6975P-C).", "r²SCAN+rVV10 single point with band energies, 2 runs (6 atoms, 4×4×4 k-mesh): 6 s (bands at 21 k-points) and 7 s (bands at 81 k-points) on 4 vCPUs (AMD EPYC 9R45).", "Together these used 4.0 vCPU-minutes."]}}